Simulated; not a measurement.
{"material": "Ni₃Ge on ZnO(10-10)", "family": "contacts to zinc oxide and gallium oxide", "design": {"semiconductor": "ZnO", "face": "(10-10)", "contact": "Ni3Ge"}, "name": "Ni₃Ge on ZnO(10-10)", "semiconductor": "ZnO", "semiconductor_face": "(10-10)", "contact": "Ni3Ge", "contact_structure": "Cu₃Au type", "contact_space_group": "Pm-3m", "spin": "none, so any magnetic order is left out", "terminating_element": null, "segregated_element": null, "method": "Periodic cells of alternating semiconductor and contact, each with two interfaces and its own orientation of the contact, which takes the strain. The learned potential PET-MAD chose each cell's endings and arrangement. Our DFT code then relaxed all but the semiconductor's middle in r²SCAN (PAW, 480 eV). A barrier joins r²SCAN's Fermi level to the bulk's HSE06 band edges through the electrostatic potential in that middle, with spin–orbit coupling in the valence edge. It and the interface energy are means of the cell's two interfaces. The interface energy is against the bulk semiconductor and the strained contact, whose strain energy is the learned potential's, at the chemical potentials given, which are in the middle of any range that is left free, and against the pure element for any added atoms. That with no reservoir has each cell at the potentials that favour it least, of those that the two crystals allow. A relaxation has settled once its forces are under 0.12 eV/Å and the next step promises under 0.03 eV, or once they are under 0.35 eV/Å and two steps have gained under 0.03 eV.", "check_against_measurements": {"summary": "This method failed its comparison with measurements on such contacts. Against published electron barriers of 28 contacts on ZnO and β-Ga₂O₃, it was 0.57 eV off (root mean square), and 0.28 eV too low on average. The difference between two contacts was 0.75 eV off, which is worse than the 0.25 eV of predicting none, as it makes barriers vary with the metal far more than measured ones do. Compounds and interface energies are unchecked. That comparison came before the search was made to favour stoichiometric faces, and a rerun of most of its cases was still worse than predicting none. The calculated gaps of ZnO and β-Ga₂O₃ are only 2.50 and 4.19 eV, against a measured 3.35 (as quoted in Allen's thesis, University of Canterbury, 2008) and 4.88 (as quoted by Mock et al., Physical Review B 96, 245205, 2017), so hole barriers are probably too low. So these values are this method's, and aren't known to be a real contact's.", "properties": {}}, "notes": ["with one cell, the barrier is that of the arrangement found, and another search could give a different one", "every interface is clean and at 0 K; the search lets the outer 3 to 4 Å of each crystal mix, which for a reactive metal can take up most or all of the contact, as that may be only 11 Å thick", "the search is short and can miss the lowest arrangement, and the barriers have no image lowering or band bending", "the k-mesh is shifted to leave out the zone's centre, so states at a band's very edge aren't sampled; a negative barrier means that the Fermi level lies in the band, and its size is rough", "VASP supplied the band edges' small steps from the k-mesh to the true extrema, and the spin–orbit shift", "in choosing the cells, any more or less O than a stoichiometric face has was priced at whichever end of the semiconductor's range of chemical potentials favours it least"], "caution": "Some of these results are doubtful; see the notes after them.", "electron_barrier_eV": -0.0, "hole_barrier_eV": 2.5, "hse06_band_gap_eV": 2.5, "interface_energy_J_per_m2": 1.55, "interface_energy_with_no_reservoir_J_per_m2": 1.81, "values_are": "means over the cells", "cells_without_a_result": 0, "barrier_standard_error_eV": 0.27, "barrier_standard_error_is": "from the 0.27 eV by which such a contact's cells usually scatter", "chemical_potentials_against_the_elements_eV": {"Zn": -1.64, "O": -1.64, "Ni": -0.16, "Ge": -0.49}, "cells": [{"contact_face": "(100)", "contact_strains_percent": [4.6, -2.8], "area_angstrom2": 50.8, "formula": "Ge20Ni50O48Zn48", "electron_barrier_eV": -0.0, "hole_barrier_eV": 2.5, "interface_energy_J_per_m2": 1.55, "k_mesh": [6, 4, 1], "largest_force_eV_per_angstrom": 0.024, "relaxation_settled": true, "thickest_mixed_layer_angstrom": 0.0, "contact_atoms": 70, "contact_atoms_over_3.6_angstrom_from_the_semiconductors": 56, "structure_from_the_learned_potential": {"lattice_angstrom": [[0.0, 5.226, 0.0], [-9.716, 0.0, 0.0], [3.234, -2.587, 38.671]], "species": ["Ni", "Ni", "Ni", "Ni", "Ni", "Ni", "Ni", "Ni", "Ge", "Ge", "Ni", "Ni", "Ge", "Ge", "Ni", "O", "O", "Zn", "Zn", "O", "Zn", "Zn", "Zn", "Zn", "O", "O", "O", "O", "O", "O", "Zn", "Zn", "Zn", "O", "O", "O", "Zn", "Zn", "Zn", "Zn", "O", "Zn", "O", "Zn", "O", "Zn", "O", "Zn", "O", "Zn", "O", "Zn", "O", "Zn", "O", "Zn", "O", "Zn", "O", "Zn", "O", "Zn", "O", "Zn", "O", "Zn", "O", "Zn", "O", "Zn", "O", "Zn", "O", "Zn", "O", "Zn", "O", "Zn", "O", "Zn", "O", "Zn", "O", "Zn", "O", "Zn", "O", "Zn", "Zn", "Zn", "O", "O", "O", "Zn", "Zn", "Zn", "O", "O", "O", "O", "O", "O", "Zn", "Zn", "Zn", "Zn", "O", "Zn", "Zn", "O", "O", "Ni", "Ge", "Ge", "Ni", "Ni", "Ge", "Ge", "Ni", "Ni", "Ni", "Ni", "Ni", "Ni", "Ni", "Ni", "Ge", "Ni", "Ge", "Ni", "Ge", "Ni", "Ge", "Ni", "Ni", "Ni", "Ni", "Ni", "Ni", "Ni", "Ni", "Ni", "Ge", "Ni", "Ge", "Ni", "Ge", "Ni", "Ge", "Ni", "Ni", "Ni", "Ni", "Ni", "Ni", "Ni", "Ni", "Ni", "Ge", "Ni", "Ge", "Ni", "Ge", "Ni", "Ge", "Ni"], "cartesian_positions_angstrom": [[-9.296, 1.816, -14.158], [-6.885, 1.819, -14.156], [-6.88, 4.348, -14.051], [-9.303, 4.346, -14.05], [-2.03, 1.843, -14.086], [-4.434, 1.844, -14.085], [-4.446, 4.342, -14.029], [-2.019, 4.344, -14.031], [-8.09, 0.521, -12.538], [-3.231, 0.49, -12.496], [-0.8, 0.551, -12.461], [-5.663, 0.55, -12.465], [-5.58, 3.054, -12.324], [-0.89, 3.054, -12.324], [-8.093, 2.955, -12.199], [-4.913, 3.233, -10.421], [-1.566, 3.233, -10.423], [-4.845, 0.044, -10.254], [-1.642, 0.043, -10.256], [-8.099, 3.22, -10.231], [-8.102, 5.18, -10.113], [-3.24, 2.613, -9.477], [-0.001, 2.581, -9.325], [-6.481, 2.582, -9.325], [-3.243, 0.637, -9.283], [-0.032, 0.61, -9.272], [-6.456, 0.611, -9.271], [-3.239, 3.222, -7.59], [-0.012, 3.227, -7.477], [-6.466, 3.227, -7.477], [-3.24, 5.201, -7.424], [-6.467, 5.203, -7.391], [-0.015, 5.202, -7.391], [-8.099, 0.622, -6.524], [-1.636, 0.625, -6.518], [-4.845, 0.625, -6.518], [-4.83, 2.605, -6.555], [-1.648, 2.605, -6.555], [-8.097, 2.604, -6.532], [-4.857, -0.002, -4.64], [-4.854, 3.245, -4.696], [-1.621, -0.002, -4.64], [-1.624, 3.244, -4.696], [-8.097, 0.001, -4.642], [-8.097, 3.248, -4.681], [-6.478, 2.62, -3.74], [-6.478, 0.64, -3.74], [-3.239, 2.62, -3.74], [-3.239, 0.64, -3.74], [0.0, 2.62, -3.74], [0.0, 0.64, -3.74], [-3.239, 0.008, -1.87], [-3.239, 3.253, -1.87], [0.0, 0.008, -1.87], [0.0, 3.253, -1.87], [-6.478, 0.008, -1.87], [-6.478, 3.253, -1.87], [-4.858, 2.62, -0.935], [-4.858, 0.64, -0.935], [-1.619, 2.62, -0.935], [-1.619, 0.64, -0.935], [-8.097, 2.62, -0.935], [-8.097, 0.64, -0.935], [-1.619, 0.008, 0.935], [-1.619, 3.253, 0.935], [-8.097, 0.008, 0.935], [-8.097, 3.253, 0.935], [-4.858, 0.008, 0.935], [-4.858, 3.253, 0.935], [-3.239, 2.62, 1.87], [-3.239, 0.64, 1.87], [0.0, 2.62, 1.87], [0.0, 0.64, 1.87], [-6.478, 2.62, 1.87], [-6.478, 0.64, 1.87], [0.0, 0.008, 3.74], [0.0, 3.253, 3.74], [-6.478, 0.008, 3.74], [-6.478, 3.253, 3.74], [-3.239, 0.008, 3.74], [-3.239, 3.253, 3.74], [-1.618, 2.613, 4.642], [-1.615, 0.634, 4.696], [-8.098, 2.614, 4.642], [-8.102, 0.634, 4.696], [-4.858, 2.616, 4.644], [-4.858, 0.638, 4.68], [-4.858, 5.225, 6.533], [-1.591, 5.225, 6.555], [-8.126, 5.226, 6.556], [-8.11, 3.246, 6.517], [-1.603, 3.246, 6.517], [-4.857, 3.242, 6.523], [-6.489, 2.601, 7.392], [-3.225, 2.601, 7.392], [-9.715, 2.599, 7.425], [-6.489, 0.625, 7.476], [-3.228, 0.625, 7.476], [-0.0, 0.62, 7.589], [-6.503, 3.239, 9.27], [-3.211, 3.238, 9.27], [-9.715, 3.263, 9.283], [-6.477, 5.21, 9.326], [-3.24, 5.21, 9.326], [-9.715, 5.241, 9.478], [-4.857, 2.585, 10.115], [-4.859, 0.624, 10.23], [-1.6, 2.671, 10.252], [-8.114, 2.673, 10.254], [-8.042, 0.638, 10.422], [-1.673, 0.635, 10.423], [-4.852, 0.387, 12.197], [-7.372, 0.464, 12.322], [-2.345, 0.473, 12.322], [-7.286, 3.191, 12.46], [-2.427, 3.186, 12.46], [-9.713, 3.13, 12.498], [-4.856, 3.165, 12.535], [-1.2, 4.486, 14.081], [-8.501, 1.754, 14.028], [-1.213, 1.758, 14.031], [-8.513, 4.479, 14.09], [-3.646, 1.768, 14.055], [-6.069, 1.761, 14.048], [-3.65, 4.463, 14.149], [-6.062, 4.459, 14.152], [-9.714, 3.111, 15.825], [-9.715, 0.537, 15.828], [-7.286, 0.522, 15.873], [-7.289, 3.089, 15.821], [-4.856, 3.096, 15.842], [-4.856, 0.551, 15.861], [-2.424, 0.522, 15.873], [-2.422, 3.096, 15.822], [-1.211, 4.425, 17.566], [-8.502, 4.424, 17.563], [-8.502, 1.818, 17.598], [-6.074, 1.821, 17.615], [-6.072, 4.424, 17.569], [-3.641, 4.425, 17.57], [-3.639, 1.822, 17.614], [-1.212, 1.818, 17.598], [-9.714, 3.128, 19.336], [-9.714, 0.491, 19.334], [-7.287, 0.497, 19.335], [-7.293, 3.145, 19.334], [-4.856, 3.136, 19.336], [-4.856, 0.485, 19.335], [-2.424, 0.498, 19.336], [-2.42, 3.144, 19.335], [-1.211, 4.424, 21.104], [-8.502, 4.423, 21.105], [-8.502, 1.816, 21.072], [-6.074, 1.821, 21.053], [-6.073, 4.424, 21.101], [-3.641, 4.423, 21.102], [-3.638, 1.821, 21.054], [-1.211, 1.817, 21.072], [-9.714, 3.111, 22.845], [-9.714, 0.534, 22.842], [-7.286, 0.521, 22.798], [-7.29, 3.089, 22.847], [-4.856, 3.094, 22.827], [-4.856, 0.553, 22.806], [-2.424, 0.521, 22.799], [-2.422, 3.089, 22.847]]}, "structure_relaxed_in_r2scan": {"lattice_angstrom": [[0.0, 5.226, 0.0], [-9.716, 0.0, 0.0], [3.236, -2.596, 38.694]], "species": ["Ni", "Ni", "Ni", "Ni", "Ni", "Ni", "Ni", "Ni", "Ge", "Ge", "Ni", "Ni", "Ge", "Ge", "Ni", "O", "O", "Zn", "Zn", "O", "Zn", "Zn", "Zn", "Zn", "O", "O", "O", "O", "O", "O", "Zn", "Zn", "Zn", "O", "O", "O", "Zn", "Zn", "Zn", "Zn", "O", "Zn", "O", "Zn", "O", "Zn", "O", "Zn", "O", "Zn", "O", "Zn", "O", "Zn", "O", "Zn", "O", "Zn", "O", "Zn", "O", "Zn", "O", "Zn", "O", "Zn", "O", "Zn", "O", "Zn", "O", "Zn", "O", "Zn", "O", "Zn", "O", "Zn", "O", "Zn", "O", "Zn", "O", "Zn", "O", "Zn", "O", "Zn", "Zn", "Zn", "O", "O", "O", "Zn", "Zn", "Zn", "O", "O", "O", "O", "O", "O", "Zn", "Zn", "Zn", "Zn", "O", "Zn", "Zn", "O", "O", "Ni", "Ge", "Ge", "Ni", "Ni", "Ge", "Ge", "Ni", "Ni", "Ni", "Ni", "Ni", "Ni", "Ni", "Ni", "Ge", "Ni", "Ge", "Ni", "Ge", "Ni", "Ge", "Ni", "Ni", "Ni", "Ni", "Ni", "Ni", "Ni", "Ni", "Ni", "Ge", "Ni", "Ge", "Ni", "Ge", "Ni", "Ge", "Ni", "Ni", "Ni", "Ni", "Ni", "Ni", "Ni", "Ni", "Ni", "Ge", "Ni", "Ge", "Ni", "Ge", "Ni", "Ge", "Ni"], "cartesian_positions_angstrom": [[-9.303, 1.832, -14.155], [-6.882, 1.833, -14.155], [-6.883, 4.359, -14.047], [-9.302, 4.359, -14.048], [-2.026, 1.85, -14.124], [-4.441, 1.85, -14.124], [-4.453, 4.348, -14.054], [-2.015, 4.349, -14.054], [-8.092, 0.561, -12.535], [-3.234, 0.501, -12.517], [-0.83, 0.557, -12.478], [-5.637, 0.557, -12.48], [-5.562, 3.066, -12.329], [-0.91, 3.066, -12.329], [-8.095, 3.022, -12.197], [-4.92, 3.251, -10.42], [-1.558, 3.251, -10.421], [-4.851, 0.071, -10.278], [-1.629, 0.07, -10.28], [-8.098, 3.231, -10.209], [-8.1, 5.192, -10.125], [-3.239, 2.616, -9.505], [-0.005, 2.585, -9.334], [-6.474, 2.585, -9.335], [-3.24, 0.642, -9.286], [-0.024, 0.615, -9.25], [-6.458, 0.615, -9.251], [-3.239, 3.223, -7.592], [-0.013, 3.224, -7.465], [-6.466, 3.224, -7.465], [-3.24, 5.202, -7.446], [-6.465, 5.199, -7.4], [-0.015, 5.199, -7.399], [-8.098, 0.621, -6.512], [-1.638, 0.624, -6.507], [-4.841, 0.624, -6.508], [-4.826, 2.6, -6.566], [-1.652, 2.6, -6.565], [-8.097, 2.599, -6.542], [-4.856, -0.006, -4.65], [-4.853, 3.24, -4.69], [-1.621, -0.006, -4.65], [-1.625, 3.24, -4.69], [-8.097, -0.004, -4.65], [-8.097, 3.244, -4.672], [-6.478, 2.62, -3.74], [-6.478, 0.64, -3.74], [-3.239, 2.62, -3.74], [-3.239, 0.64, -3.74], [0.0, 2.62, -3.74], [0.0, 0.64, -3.74], [-3.239, 0.008, -1.87], [-3.239, 3.253, -1.87], [0.0, 0.008, -1.87], [0.0, 3.253, -1.87], [-6.478, 0.008, -1.87], [-6.478, 3.253, -1.87], [-4.858, 2.62, -0.935], [-4.858, 0.64, -0.935], [-1.619, 2.62, -0.935], [-1.619, 0.64, -0.935], [-8.097, 2.62, -0.935], [-8.097, 0.64, -0.935], [-1.619, 0.008, 0.935], [-1.619, 3.253, 0.935], [-8.097, 0.008, 0.935], [-8.097, 3.253, 0.935], [-4.858, 0.008, 0.935], [-4.858, 3.253, 0.935], [-3.239, 2.62, 1.87], [-3.239, 0.64, 1.87], [0.0, 2.62, 1.87], [0.0, 0.64, 1.87], [-6.478, 2.62, 1.87], [-6.478, 0.64, 1.87], [0.0, 0.008, 3.74], [0.0, 3.253, 3.74], [-6.478, 0.008, 3.74], [-6.478, 3.253, 3.74], [-3.239, 0.008, 3.74], [-3.239, 3.253, 3.74], [-1.618, 2.609, 4.651], [-1.614, 0.629, 4.688], [-8.099, 2.609, 4.651], [-8.102, 0.629, 4.688], [-4.858, 2.61, 4.651], [-4.858, 0.633, 4.671], [-4.858, 5.218, 6.542], [-1.587, 5.219, 6.565], [-8.129, 5.219, 6.565], [-8.114, 3.243, 6.506], [-1.601, 3.243, 6.506], [-4.858, 3.241, 6.511], [-6.491, 2.595, 7.399], [-3.224, 2.595, 7.399], [-9.716, 2.598, 7.445], [-6.49, 0.62, 7.464], [-3.226, 0.62, 7.464], [0.0, 0.619, 7.59], [-6.498, 3.24, 9.248], [-3.216, 3.24, 9.249], [-9.715, 3.267, 9.283], [-6.481, 5.21, 9.334], [-3.234, 5.21, 9.334], [-9.715, 5.24, 9.504], [-4.857, 2.592, 10.123], [-4.857, 0.632, 10.205], [-1.609, 2.697, 10.276], [-8.104, 2.698, 10.276], [-8.035, 0.653, 10.418], [-1.68, 0.652, 10.418], [-4.855, 0.436, 12.193], [-7.389, 0.472, 12.325], [-2.326, 0.476, 12.325], [-7.311, 3.189, 12.474], [-2.404, 3.186, 12.474], [-9.715, 3.134, 12.512], [-4.857, 3.194, 12.53], [-1.206, 4.484, 14.114], [-8.496, 1.755, 14.048], [-1.218, 1.758, 14.05], [-8.507, 4.482, 14.118], [-3.648, 1.769, 14.047], [-6.067, 1.766, 14.043], [-3.646, 4.468, 14.147], [-6.067, 4.467, 14.148], [-9.715, 3.107, 15.828], [-9.715, 0.544, 15.852], [-7.286, 0.53, 15.88], [-7.286, 3.087, 15.83], [-4.856, 3.098, 15.84], [-4.857, 0.557, 15.859], [-2.428, 0.53, 15.88], [-2.427, 3.091, 15.83], [-1.212, 4.426, 17.57], [-8.502, 4.426, 17.568], [-8.501, 1.822, 17.614], [-6.071, 1.825, 17.625], [-6.07, 4.427, 17.57], [-3.644, 4.428, 17.57], [-3.642, 1.826, 17.624], [-1.212, 1.822, 17.614], [-9.715, 3.135, 19.343], [-9.715, 0.487, 19.343], [-7.286, 0.496, 19.343], [-7.291, 3.153, 19.342], [-4.857, 3.142, 19.343], [-4.856, 0.483, 19.343], [-2.427, 0.496, 19.343], [-2.423, 3.153, 19.343], [-1.212, 4.425, 21.116], [-8.502, 4.424, 21.117], [-8.501, 1.82, 21.071], [-6.071, 1.824, 21.061], [-6.07, 4.426, 21.116], [-3.644, 4.426, 21.116], [-3.642, 1.824, 21.061], [-1.212, 1.821, 21.071], [-9.715, 3.105, 22.859], [-9.714, 0.543, 22.834], [-7.286, 0.528, 22.807], [-7.286, 3.085, 22.856], [-4.857, 3.095, 22.846], [-4.857, 0.557, 22.828], [-2.427, 0.528, 22.808], [-2.427, 3.085, 22.857]]}}], "notes_on_the_results": {"notes": ["at electron barriers under 0.37 eV the Fermi level is inside r²SCAN's own conduction band, whose electrons may hold the barrier up", "the search could add or remove atoms at the chemical potentials given, as if from a reservoir, and the interface energy includes what that gained; had the two crystals been their only source, with pure elements left over, the same cells would give 1.81 J/m², or less if those elements reacted in turn"]}, "run_times": ["structure search with the learned potential PET-MAD (166 atoms): 882 s on 16 vCPUs (AMD EPYC).", "r²SCAN relaxation in our DFT code (166 atoms): 355 s on 16 vCPUs (Intel Xeon).", "r²SCAN single point in our DFT code (166 atoms): 5,850 s on 16 vCPUs (Intel Xeon)."]}